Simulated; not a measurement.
{"formula": "Na3SbO4", "space_group": "P2/c", "property": "lattice thermal conductivity", "of": {"temperature_K": 300}, "method": {"name": "the phonons' Boltzmann equation with three-phonon, four-phonon and isotope scattering, and wave-like tunnelling between branches, on forces from r²SCAN", "program": "The DFT code, phono3py 4.13 and FourPhonon 1.3, with our own scripts for the force constants", "known_error": "In our test of r²SCAN near 300 K on 44 crystals that are bonded in three dimensions, it lay typically 13% above single crystals' measured values and 50% above polycrystals', and one in ten was off by a factor of 2."}, "notes": ["The conductivity is a mean over directions, for the perfect lattice as it is at 0 K, whether or not that survives to this temperature.", "The force constants were fitted to the forces in 86 randomly displaced supercells, with Born charges found by perturbation theory with r²SCAN.", "The strongest bonds set the cubic forces' share, which says little of a loosely held atom.", "The carriers' medians are weighted by the heat that each mode carries, and that of the free path needn't be the product of the other two. These medians follow whichever modes still carry the heat, so more scattering can raise them.", "Branches are counted from the lowest at each wavevector.", "The phonons' mesh has 441 wavevectors, and a listed mode's share of the heat is that of all its equivalent wavevectors together. The modes nearest Γ also stand for the longer waves that the mesh misses, so their shares, and those of the lowest frequencies, depend on the mesh. The four-phonon rates are sampled at random, so the lifetime and share of a mode that is scattered mostly that way can be far off.", "Tunnelling between branches is in the conductivity, and is left out of the shares of the heat and of the medians.", "An element's sites are numbered in the order in which the structure lists them.", "Wavevectors q are in the reciprocal axes of the conventional cell.", "The values leave out spin–orbit coupling.", "The remaining notes are on the crystal's structure and ground state.", "The gap in r²SCAN is typically 20 to 30% too narrow, by our tests."], "structure": {"cell": {"a": 5.772, "b": 6.566, "c": 5.427, "beta": 109.46}, "sites": [["Na", "2e", 0, 0.1018, 0.25], ["Na", "2e", 0, 0.6249, 0.25], ["Na", "2f", 0.5, 0.8851, 0.25], ["Sb", "2f", 0.5, 0.3684, 0.25], ["O", "4g", 0.2723, 0.1667, 0.0409], ["O", "4g", 0.3036, 0.4032, 0.5009]], "relaxed_in": "r²SCAN", "starting_structure": "a measured one from the Crystallography Open Database"}, "values": {"conductivity_W_per_m_K": 3.3, "conductivity_by_axis_W_per_m_K": {"a": 3.3, "b": 2.6, "c": 4.0}, "isotopically_pure_conductivity_W_per_m_K": 3.3, "conductivity_in_100_nm_grains_W_per_m_K": 2.5, "conductivity_by_axis_within_one_100_nm_grain_W_per_m_K": {"a": 2.6, "b": 1.9, "c": 3.1}, "frequency_below_which_heat_is_carried_in_100_nm_grains_cm-1": {"50%": 79, "90%": 392}, "percent_of_heat_by_the_lowest_three_branches_in_100_nm_grains": 59, "lattice_thermal_diffusivity_mm2_per_s": 1.2, "isochoric_heat_capacity_MJ_per_m3_K": 2.74, "heat_carriers": {"median_free_path_nm": 18, "median_speed_km_per_s": 3.4, "median_lifetime_ps": 5.0, "percent_of_heat_capacity_that_carries_half_the_heat": 0.56}, "frequency_below_which_heat_is_carried_cm-1": {"50%": 61, "90%": 326}, "percent_of_heat_by_frequency_cm-1": {"0 to 50": 33, "50 to 100": 37, "100 to 150": 6, "150 to 200": 5, "200 to 250": 5, "250 to 300": 3, "300 to 350": 2, "350 to 400": 1, "400 to 450": 1, "450 to 500": 1, "over 500": 5}, "percent_of_heat_by_branch": {"1": 13, "2": 38, "3": 18, "4": 3, "5": 1, "6": 1, "7 to 48": 26}, "modes_that_carry_the_most_heat": [{"branch": 3, "at": "q = (0, 0, 1/9)", "equivalent_wavevectors": 2, "frequency_cm-1": 47, "speed_km_per_s": 6.3, "lifetime_ps": 22, "percent_of_heat": 4.8}, {"branch": 2, "at": "q = (1/7, 1/7, 0)", "equivalent_wavevectors": 4, "frequency_cm-1": 44, "speed_km_per_s": 3.8, "lifetime_ps": 29, "percent_of_heat": 4.4}, {"branch": 2, "at": "q = (0, 1/7, 1/9)", "equivalent_wavevectors": 4, "frequency_cm-1": 38, "speed_km_per_s": 3.6, "lifetime_ps": 32, "percent_of_heat": 4.2}, {"branch": 2, "at": "q = (0, 1/7, 0)", "equivalent_wavevectors": 2, "frequency_cm-1": 28, "speed_km_per_s": 3.8, "lifetime_ps": 50, "percent_of_heat": 4.1}, {"branch": 2, "at": "q = (1/7, 0, −1/9)", "equivalent_wavevectors": 2, "frequency_cm-1": 35, "speed_km_per_s": 3.7, "lifetime_ps": 33, "percent_of_heat": 3.0}, {"branch": 1, "at": "q = (1/7, 0, −1/9)", "equivalent_wavevectors": 2, "frequency_cm-1": 33, "speed_km_per_s": 3.7, "lifetime_ps": 31, "percent_of_heat": 2.8}, {"branch": 3, "at": "q = (1/7, 0, 0)", "equivalent_wavevectors": 2, "frequency_cm-1": 51, "speed_km_per_s": 5.7, "lifetime_ps": 13, "percent_of_heat": 2.8}, {"branch": 2, "at": "q = (1/7, 1/7, 1/9)", "equivalent_wavevectors": 4, "frequency_cm-1": 58, "speed_km_per_s": 3.6, "lifetime_ps": 19, "percent_of_heat": 2.1}], "heat_capacity_weighted_anharmonic_linewidth_percent_of_frequency": 3.0, "that_linewidth_without_four_phonon_scattering_percent": 1.8, "cubic_forces_at_classical_thermal_displacements_percent_of_harmonic": 17, "four_phonon_percent_of_heat_carrying_phonons_scattering": 18, "tunnelling_percent_of_conductivity": 12}, "ground_state": {"method": "r²SCAN", "program": "dft", "energy_above_hull_meV_per_atom": 0, "magnetic_order": "none"}, "notes_on_the_results": {"notes": ["The conductivity would be 33% higher without four-phonon scattering, and unchanged in the relaxation-time approximation.", "Our own correction for the longest sound waves, which phono3py's mesh samples poorly, gives 14% of the conductivity.", "The grains' walls are taken to scatter every phonon. The conductivity in grains includes 0.39 W/(m K) of tunnelling, which was calculated again with the walls' scattering added to the modes' widths. The values by axis within one grain include tunnelling.", "Tunnelling isn't calculated again for the mean values without four-phonon scattering and with one isotope of each element, but is held at 0.38 W/(m K).", "By the fitted force constants, the lowest optical mode at Γ is 88 cm⁻¹, with 86% of its kinetic energy on Na (66% on Na1 and 14% on Na2) and 10% on Sb; and the lowest mode of the waves that double the cell, at q = (0, 1/2, 0), is 57 cm⁻¹, with 58% of its kinetic energy on Sb, 26% on O (15% on O2 and 10% on O1) and 16% on Na (11% on Na2). A mode can be low because its atoms are heavy, so these shares needn't show which atom is held most loosely.", "A separate calculation of its harmonic spectrum, by frozen waves, found no imaginary mode at its own wavevectors."]}, "run_times": {"this_property": ["Drawing of randomly displaced supercells: 2 s on 4 vCPUs (AMD EPYC).", "r²SCAN single point, 62 runs: from 7 s (80 atoms, 4 k-points) to 18 s (80 atoms, 2×2×2 k-mesh) on 16 vCPUs (AMD EPYC), summing to 12 min.", "r²SCAN single point, 28 runs: from 16 s (48 atoms, 6 k-points) to 27 s (80 atoms, 3 k-points) on 4 vCPUs (AMD EPYC), summing to 9.6 min.", "r²SCAN DFPT permittivity and Born charges with their ground state (16 atoms, 48 k-points, further k-points of its own for the field's response): 18 s on 16 vCPUs (AMD EPYC).", "phono3py and FourPhonon, phonon Boltzmann transport with three-phonon scattering and randomly sampled four-phonon processes, after a fit of force constants to given forces (16 atoms, 441 three-phonon q-points): 3.5 min on 16 vCPUs (AMD EPYC).", "Together these used 4.9 vCPU-hours."]}}